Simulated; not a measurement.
{"series": "A molecule parts over two of the surface's atoms (the etchant: HF; the surface: hydroxylated β-Ga₂O₃(010), with 5.8 terminal OH and 5.8 bridging OH per nm²; the atoms to which its halves are drawn: Ga and OH)", "what_changes": "the proton's relay", "about": "These values are gathered from the members' own records, and the series may have further members that aren't given here. A pair of members is compared in the methods that have both. The methods disagree on it if two put it in opposite orders, each by more than any stated margin, and it's otherwise too close to tell if one is within that margin. Signs are counted likewise. A percentage is null where the mean size is within the margin. Agreement between methods doesn't show that they're right.", "quantities": [{"quantity": "the largest rise on the whole way from the reactants to the products, any desorption included, in eV", "methods_and_checks": ["Plane-wave PAW DFT on slabs in VASP 6.6.1, with no zero-point terms. A learned potential proposed the structures, r²SCAN+rVV10 converged them, and any other method is a single point on those. This sort of step hasn't been checked against measurements. Where 17 saddles from the same search were set against experiments, mostly for small molecules on silicon and metals, r²SCAN+rVV10's energy from the gas was off by 0.38 eV on average (70% of their mean size), and too low in 16. These checks, and any counts of repeated searches, are from calculations in our DFT code, another code. The quickest 26 of 28 steps that were searched afresh in both codes had the same sort of outcome, though in one a search found only a part of the path. Their r²SCAN+rVV10 barriers and other energies differed by a mean 0.018 eV (under 2%), and by at most 0.05 eV but for two reaction energies (0.13 and 0.28 eV), whose searches probably found different products. The other 2 weren't compared. RPBE has no dispersion term, so can put a state that dispersion binds, as it does a large adsorbed molecule, far too high. The methods' agreement is therefore also counted without it."], "members": [{"member": "HF", "note": "Only a later part of the step has a saddle."}, {"member": "H₂O", "note": "Only a later part of the step has a saddle."}, {"member": "NH₃", "note": "No saddle was found. Its own record lists a doubt. Its path starts with one bond already parted, for which no saddle was located. In r²SCAN+rVV10 its surface after the step lies 0.51 eV above the lowest product found, so a better way to the gas may need up to that much less.", "r²SCAN+rVV10": 2.41, "HSE06-D3(BJ)": 2.1, "rev-vdW-DF2": 2.14, "RPBE": 1.03}, {"member": "none", "note": "In r²SCAN+rVV10 its surface after the step lies 0.37 eV above the lowest product found, so a better way to the gas may need up to that much less.", "r²SCAN+rVV10": 1.21, "HSE06-D3(BJ)": 1.04, "rev-vdW-DF2": 1.01, "RPBE": 0.48}], "agreement": {"margin": 0.03, "all methods but RPBE": {"on_each_member's_sign": {"agree": 2, "disagree": 0}, "on_each_pair's_order": {"agree": 1, "disagree": 0}}, "all methods": {"on_each_member's_sign": {"agree": 2, "disagree": 0}, "on_each_pair's_order": {"agree": 1, "disagree": 0}}, "HSE06-D3(BJ) against r²SCAN+rVV10": {"on_each_member's_sign": {"agree": 2, "disagree": 0}, "on_each_pair's_order": {"agree": 1, "disagree": 0}, "mean_difference": -0.24, "mean_absolute_difference_as_percent_of_the_mean_size": 13.3, "mean_absolute_difference_in_changes_between_members_as_percent_of_their_mean_size": 11.7}, "rev-vdW-DF2 against r²SCAN+rVV10": {"on_each_member's_sign": {"agree": 2, "disagree": 0}, "on_each_pair's_order": {"agree": 1, "disagree": 0}, "mean_difference": -0.235, "mean_absolute_difference_as_percent_of_the_mean_size": 13.0, "mean_absolute_difference_in_changes_between_members_as_percent_of_their_mean_size": 5.8}, "RPBE against r²SCAN+rVV10": {"on_each_member's_sign": {"agree": 2, "disagree": 0}, "on_each_pair's_order": {"agree": 1, "disagree": 0}, "mean_difference": -1.06, "mean_absolute_difference_as_percent_of_the_mean_size": 58.3, "mean_absolute_difference_in_changes_between_members_as_percent_of_their_mean_size": 54.2}}}, {"quantity": "the adsorption energy, in eV", "methods_and_checks": ["Plane-wave PAW DFT on slabs in VASP 6.6.1, with no zero-point terms. A learned potential proposed the structures, r²SCAN+rVV10 converged them, and any other method is a single point on those. This sort of step hasn't been checked against measurements. Where 17 saddles from the same search were set against experiments, mostly for small molecules on silicon and metals, r²SCAN+rVV10's energy from the gas was off by 0.38 eV on average (70% of their mean size), and too low in 16. These checks, and any counts of repeated searches, are from calculations in our DFT code, another code. The quickest 26 of 28 steps that were searched afresh in both codes had the same sort of outcome, though in one a search found only a part of the path. Their r²SCAN+rVV10 barriers and other energies differed by a mean 0.018 eV (under 2%), and by at most 0.05 eV but for two reaction energies (0.13 and 0.28 eV), whose searches probably found different products. The other 2 weren't compared. RPBE has no dispersion term, so can put a state that dispersion binds, as it does a large adsorbed molecule, far too high. The methods' agreement is therefore also counted without it."], "members": [{"member": "HF", "note": "Its own record lists a doubt. Its path starts with one bond already parted, for which no saddle was located.", "r²SCAN+rVV10": -1.59, "HSE06-D3(BJ)": -1.44, "rev-vdW-DF2": -1.44, "RPBE": -0.84}, {"member": "H₂O", "note": "Its own record lists a doubt. Its path starts with one bond already parted, for which no saddle was located.", "r²SCAN+rVV10": -1.49, "HSE06-D3(BJ)": -1.23, "rev-vdW-DF2": -1.25, "RPBE": -0.48}, {"member": "none", "r²SCAN+rVV10": -0.89, "HSE06-D3(BJ)": -0.78, "rev-vdW-DF2": -0.86, "RPBE": -0.54}], "agreement": {"margin": 0.03, "all methods but RPBE": {"on_each_member's_sign": {"agree": 3, "disagree": 0}, "on_each_pair's_order": {"agree": 3, "disagree": 0}}, "all methods": {"on_each_member's_sign": {"agree": 3, "disagree": 0}, "on_each_pair's_order": {"agree": 2, "disagree": 1}}, "HSE06-D3(BJ) against r²SCAN+rVV10": {"on_each_member's_sign": {"agree": 3, "disagree": 0}, "on_each_pair's_order": {"agree": 3, "disagree": 0}, "mean_difference": 0.173, "mean_absolute_difference_as_percent_of_the_mean_size": 13.1, "mean_absolute_difference_in_changes_between_members_as_percent_of_their_mean_size": 21.4}, "rev-vdW-DF2 against r²SCAN+rVV10": {"on_each_member's_sign": {"agree": 3, "disagree": 0}, "on_each_pair's_order": {"agree": 3, "disagree": 0}, "mean_difference": 0.14, "mean_absolute_difference_as_percent_of_the_mean_size": 10.6, "mean_absolute_difference_in_changes_between_members_as_percent_of_their_mean_size": 30.0}, "RPBE against r²SCAN+rVV10": {"on_each_member's_sign": {"agree": 3, "disagree": 0}, "on_each_pair's_order": {"agree": 2, "disagree": 1}, "mean_difference": 0.703, "mean_absolute_difference_as_percent_of_the_mean_size": 53.1, "mean_absolute_difference_in_changes_between_members_as_percent_of_their_mean_size": 94.3}}}, {"quantity": "the reaction energy, in eV", "methods_and_checks": ["Plane-wave PAW DFT on slabs in VASP 6.6.1, with no zero-point terms. A learned potential proposed the structures, r²SCAN+rVV10 converged them, and any other method is a single point on those. This sort of step hasn't been checked against measurements. Where 17 saddles from the same search were set against experiments, mostly for small molecules on silicon and metals, r²SCAN+rVV10's energy from the gas was off by 0.38 eV on average (70% of their mean size), and too low in 16. These checks, and any counts of repeated searches, are from calculations in our DFT code, another code. The quickest 26 of 28 steps that were searched afresh in both codes had the same sort of outcome, though in one a search found only a part of the path. Their r²SCAN+rVV10 barriers and other energies differed by a mean 0.018 eV (under 2%), and by at most 0.05 eV but for two reaction energies (0.13 and 0.28 eV), whose searches probably found different products. The other 2 weren't compared. RPBE has no dispersion term, so can put a state that dispersion binds, as it does a large adsorbed molecule, far too high. The methods' agreement is therefore also counted without it. A relay comes back unchanged, so it can't change this energy. Any differences here only show which forms of the surface and the product each case's search found."], "members": [{"member": "HF", "note": "Its own record lists a doubt. It's to the lowest product found. The path's own is +0.13 eV in r²SCAN+rVV10.", "r²SCAN+rVV10": -0.42, "HSE06-D3(BJ)": -0.38, "rev-vdW-DF2": -0.38, "RPBE": -0.5}, {"member": "H₂O", "note": "Its own record lists a doubt. It's to the lowest product found. The path's own is +0.14 eV in r²SCAN+rVV10.", "r²SCAN+rVV10": -0.42, "HSE06-D3(BJ)": -0.38, "rev-vdW-DF2": -0.38, "RPBE": -0.5}, {"member": "NH₃", "note": "Its own record lists a doubt. It's to the lowest product found. The path's own is +0.09 eV in r²SCAN+rVV10.", "r²SCAN+rVV10": -0.42, "HSE06-D3(BJ)": -0.38, "rev-vdW-DF2": -0.38, "RPBE": -0.51}, {"member": "none", "note": "It's to the lowest product found. The path's own is -0.05 eV in r²SCAN+rVV10.", "r²SCAN+rVV10": -0.42, "HSE06-D3(BJ)": -0.38, "rev-vdW-DF2": -0.39, "RPBE": -0.51}], "agreement": {"margin": 0.03, "all methods but RPBE": {"on_each_member's_sign": {"agree": 4, "disagree": 0}, "on_each_pair's_order": {"agree": 0, "disagree": 0, "too_close_to_tell": 6}}, "all methods": {"on_each_member's_sign": {"agree": 4, "disagree": 0}, "on_each_pair's_order": {"agree": 0, "disagree": 0, "too_close_to_tell": 6}}, "HSE06-D3(BJ) against r²SCAN+rVV10": {"on_each_member's_sign": {"agree": 4, "disagree": 0}, "on_each_pair's_order": {"agree": 0, "disagree": 0, "too_close_to_tell": 6}, "mean_difference": 0.04, "mean_absolute_difference_as_percent_of_the_mean_size": 9.5, "mean_absolute_difference_in_changes_between_members_as_percent_of_their_mean_size": null}, "rev-vdW-DF2 against r²SCAN+rVV10": {"on_each_member's_sign": {"agree": 4, "disagree": 0}, "on_each_pair's_order": {"agree": 0, "disagree": 0, "too_close_to_tell": 6}, "mean_difference": 0.0375, "mean_absolute_difference_as_percent_of_the_mean_size": 8.9, "mean_absolute_difference_in_changes_between_members_as_percent_of_their_mean_size": null}, "RPBE against r²SCAN+rVV10": {"on_each_member's_sign": {"agree": 4, "disagree": 0}, "on_each_pair's_order": {"agree": 0, "disagree": 0, "too_close_to_tell": 6}, "mean_difference": -0.085, "mean_absolute_difference_as_percent_of_the_mean_size": 20.2, "mean_absolute_difference_in_changes_between_members_as_percent_of_their_mean_size": null}}}]}